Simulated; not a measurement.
{"formula": "Mn6(PO4)4·H2O", "space_group": "Cc", "property": "Bader charges", "method": {"name": "r²SCAN+U (U = 1.7 eV on Mn), with Bader's analysis of the density", "program": "our DFT code", "known_error": "In our tests on over 100 crystals, our DFT code's and VASP's mean charges of an element differed by 0.01 e in the median, and by about 0.3 e at most, in perchlorates, where our DFT code's match a calculation with all the electrons."}, "notes": ["Sites are numbered by element in the order of the structure's list, and are given only where an element's atoms differ by 0.05 e or more.", "A Bader charge is not an oxidation state: in a salt it's usually smaller, and in an alloy it also counts how the atoms share the space.", "Our own script averages the atoms' charges, and gives any maximum of the density on a bond between two like atoms of a non-metal or metalloid to those atoms.", "The remaining notes are on the crystal's structure and ground state.", "In our tests on oxides of divalent Mn or Ni, the gap in r²SCAN with a U was mostly too narrow, by up to 1.8 eV.", "r²SCAN+U can choose the wrong magnetic order, or give one to a crystal that really has none."], "values": {"mean_charges_e": {"Mn": 1.6, "H": 0.62, "P": 3.87, "O": -1.55}, "charges_of_unlike_sites_e": {"O1": -1.57, "O2": -1.56, "O3": -1.57, "O4": -1.56, "O5": -1.57, "O6": -1.56, "O7": -1.56, "O8": -1.57, "O9": -1.57, "O10": -1.56, "O11": -1.57, "O12": -1.57, "O13": -1.56, "O14": -1.57, "O15": -1.57, "O16": -1.57, "O17": -1.26}, "mean_basin_volumes_Å3": {"Mn": 10.9, "H": 2.0, "P": 2.8, "O": 14.8}}, "structure": {"cell": {"a": 9.342, "b": 17.477, "c": 8.159, "beta": 92.68}, "sites": [["Mn", "4a", 0, 0.084, 0], ["Mn", "4a", 0.03, 0.4147, 0.0354], ["Mn", "4a", 0.2089, 0.1194, 0.3592], ["Mn", "4a", 0.2547, 0.2976, 0.586], ["Mn", "4a", 0.2947, 0.1877, 0.9322], ["Mn", "4a", 0.357, 0.6276, 0.6222], ["H", "4a", 0.527, 0.0771, 0.8873], ["H", "4a", 0.5107, 0.0748, 0.0751], ["P", "4a", 0.0793, 0.2546, 0.2341], ["P", "4a", 0.1769, 0.0506, 0.6697], ["P", "4a", 0.2515, 0.4687, 0.7699], ["P", "4a", 0.4725, 0.2396, 0.2882], ["O", "4a", 0.0589, 0.0835, 0.5496], ["O", "4a", 0.1011, 0.4971, 0.7115], ["O", "4a", 0.1255, 0.1855, 0.1292], ["O", "4a", 0.1369, 0.2587, 0.7881], ["O", "4a", 0.1386, 0.3307, 0.1725], ["O", "4a", 0.1425, 0.2356, 0.4071], ["O", "4a", 0.149, 0.0355, 0.1883], ["O", "4a", 0.1774, 0.0893, 0.8389], ["O", "4a", 0.2333, 0.4256, 0.9327], ["O", "4a", 0.3127, 0.412, 0.6441], ["O", "4a", 0.3175, 0.0657, 0.584], ["O", "4a", 0.3563, 0.464, 0.297], ["O", "4a", 0.407, 0.2531, 0.1134], ["O", "4a", 0.4149, 0.2392, 0.7354], ["O", "4a", 0.4157, 0.3072, 0.3901], ["O", "4a", 0.4249, 0.161, 0.3524], ["O", "4a", 0.4899, 0.1064, 0.9774]], "relaxed_in": "r²SCAN+U (U = 1.7 eV on Mn)", "starting_structure": "a measured one from the Crystallography Open Database"}, "ground_state": {"method": "r²SCAN+U", "program": "our DFT code", "energy_above_hull_meV_per_atom": 0, "magnetic_order": "antiferromagnetic"}, "run_times": {"this_property": ["Our DFT code, r²SCAN+U single point with Bader charges (58 atoms, 64 k-points, spin-polarised): 6.8 min on 16 vCPUs (AMD EPYC)."]}}